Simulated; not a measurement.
{"formula": "CdUF6", "space_group": "Fm-3m", "property": "magnetic ground state among collinear orders", "method": {"name": "r²SCAN+U (U = 1 eV on uranium)", "program": "dft", "known_error": "On oxides and halides of Ce and uranium we have tested it on only two measured magnets, which are too few to give its error."}, "notes": ["The moments are spins alone, and a site's is that within a sphere whose radius is about 0.4 of its atom's shortest bond.", "The values with spin–orbit coupling rest on a further run, with no atom moved and the spins started along c. All the others leave it out. A small change in an actinide's spin doesn't show that the coupling matters little.", "The moments on uranium are the spins alone, without the orbital moment, which opposes the spin and is usually as large or larger. The real moments on uranium, and their order, may be quite different, or they may vanish.", "In our tests on UO₂, CeO₂ and CeF₃, the gap in r²SCAN+U was about 1 to 3 eV too narrow (against the measured gaps in Chen and Kaltsoyannis, J. Phys. Chem. C 126, 11426, 2022; Lukens et al., Chemical Science, 2023; and Itoh et al., Journal of Luminescence, 2009).", "With spin–orbit coupling a gap in r²SCAN+U is usually too narrow, so it needn't be nearer the real one than the gap without."], "caution": "Some of these results are doubtful; see the notes after them.", "structure": {"cell": {"a": 8.816}, "sites": [["Cd", "4a", 0, 0, 0], ["U", "4b", 0.5, 0.5, 0.5], ["F", "24e", 0.252, 0, 0]], "relaxed_in": "r²SCAN+U (U = 1 eV on uranium)", "starting_structure": "a calculated one, made by putting other elements into a structure from the Materials Project or the Crystallography Open Database and relaxing it with the learned potential PET-OMat"}, "values": {"magnetic_order": "ferromagnetic", "kind_of_order_is_decided_in_this_method": false, "net_moment_μB_per_formula_unit": 2.0, "magnetisation_T": 0.14, "site_moments_μB": {"U": 1.67}, "with_spin_orbit": {"sizes_of_spin_moments_μB": {"U": 1.57}, "net_spin_moment_μB_per_formula_unit": 1.9}, "without_it_on_the_same_k_points": {"sizes_of_spin_moments_μB": {"U": 1.67}, "net_spin_moment_μB_per_formula_unit": 2.0}, "list_of_orders": [{"order": "spins opposed in 2/3 of the U–U pairs at 6.18 Å and 2/3 at 6.29 Å", "energy_meV_per_magnetic_atom": -0.4}, {"order": "spins opposed in 2/3 of the U–U pairs at 6.18 Å and 1/3 at 6.29 Å", "energy_meV_per_magnetic_atom": -0.1}, {"order": "spins opposed in none of the U–U pairs at 6.18 Å and all at 6.29 Å", "energy_meV_per_magnetic_atom": 0.0}, {"order": "parallel spins", "energy_meV_per_magnetic_atom": 0}]}, "ground_state": {"method": "r²SCAN+U", "program": "dft", "energy_above_hull_meV_per_atom": 89}, "notes_on_the_results": {"notes": ["By their coarse meshes of k-points, the list's energies can be several meV off.", "The lowest orders that were compared lie within 1 meV per magnetic atom of each other, so in this method the crystal would order only below about 10 K, if at all, unless other pairs of spins couple more strongly.", "The crystal lies 89 meV per atom above another structure of this formula, one from our own calculations in space group P2_1/m.", "The magnetic order is undecided, since the lowest states are too close to rank with confidence. One of them has opposed spins and no net moment, and the values are for another.", "This is the lowest state found from five collinear starts. The list's distances and energies, per U, are from rougher runs with fewer k-points, on the structure relaxed from parallel spins. With the full k-points, and relaxed only where that promised a gain, the best other state lies within 0.1 meV per U of it. The gap depends on the order: in r²SCAN+U and on the same k-points, another state, with opposed spins and no net moment, has a gap that is 0.07 eV wider. The list leaves out the state without moments, which lies at +970.", "An order of the f orbitals strains the crystal by up to 1.8% and shifts atoms by up to 0.02 Å, which is averaged out in the structure that is given.", "The electrons with a U may settle in several states, and this is the lowest that a search found in this cell. The orbitals with a U have less symmetry than the starting structure, and the atoms were free to follow. An order of f orbitals can distort a crystal far more here than it really does. A run that starts from free atoms' orbitals, with high parallel spins, ends instead in a metal. That lies 115 meV per atom above the lowest state that a search of the orbitals finds, with both on a starting guess that a learned potential had relaxed and DFT hadn't."]}}